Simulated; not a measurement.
{"material": "amorphous SiO₂/largely crystalline HfO₂ with an oxide layer of 75% V and 25% Sn", "family": "dipole layers between amorphous silica and largely crystalline hafnia", "design": {"dopant": "Sn", "codopant": "V", "share": 75}, "added_cations_1e14_per_cm2": {"Sn": 1.81, "V": 5.44}, "method": "Learned potentials made this structure. NEP89 quenched the two films, and PET-MAD relaxed them, and then, with every mass set to 25 u, melted the middle of the stack at 5000 K, held it at 3200 K for 4.5 ps, cooled it to 1400 K in 9 ps and then to 100 K, and relaxed it. r²SCAN at 500 eV (PAW, Γ point, dipole correction) then relaxed it for up to 12 steps, towards 0.12 eV/Å. Atoms tagged 0 stayed where the potentials put them, and those tagged 2 moved as one body. The undoped stacks' and crystalline oxides' values were calculated beforehand in the DFT code, with the same PAW files. A threshold shift is the vacuum step of a blank, which is the same stack with a layer of HfO₂, less this stack's.", "check_against_measurements": "This method missed its check: for six elements, differences between mean shifts were 0.32 V off, where 0.25 was allowed and predicting no change gives 0.44. That supports a large change's direction, and not its size. The other quantities are unchecked. No measured shift was compared for Sn. No measured shift was compared for V.", "limits": "There is no silicon channel, gate metal or fixed charge, and the layer was put at the interface by hand. The potentials have no explicit long-range electrostatics. PET-MAD's energies favour large dipoles more than r²SCAN's do, so it probably exaggerates differences between layers. The slab's free faces can set its gap. The melt's height is fixed by an assumed volume for each oxide, which the added thickness mostly repeats.", "note": "This is one small glass. Its step scatters from glass to glass by 0.6 to 1.2 V, depending on the layer, so only the mean of many is a prediction. A state's shares are as the DFT code divides it among the atoms, and another division would give other shares.", "zero_of_the_shifts": "The blank only adds HfO₂ to HfO₂, which should shift nothing, yet its vacuum step lies 0.26 ± 0.05 V from that of the stack with no layer, for an unknown cause. So the zero of these shifts is unsure by about that much, and those from the blank were mostly more negative than the measured ones. This layer's mean shift is negative from the blank and positive from the stack with no layer, so the calculation doesn't show which way it moves a threshold.", "threshold_shift_of_all_cells_V": {"mean": -0.144, "standard_error": 0.078, "cells": 119, "mean_from_the_stack_with_no_layer": 0.134}, "r2SCAN": {"vacuum_step_hafnia_less_silica_eV": -2.133, "slab_gap_eV": 1.681, "highest_filled_state_shares": {"O": 0.96, "Si": 0.03, "Hf": 0.0, "V": 0.01, "Sn": 0.0}, "lowest_empty_state_shares": {"O": 0.23, "Si": 0.01, "Hf": 0.01, "V": 0.75, "Sn": 0.0}, "threshold_shift_V": 1.385, "largest_force_left_eV_per_angstrom": 0.094, "dopants": {"Sn": {"effective_coordination_number": 4.9, "oxygen_bond_angstrom": 2.01, "share_of_its_oxygens_on_Si": 0.5, "share_of_its_oxygens_on_Hf": 0.3}, "V": {"effective_coordination_number": 3.73, "oxygen_bond_angstrom": 1.714, "share_of_its_oxygens_on_Si": 0.16, "share_of_its_oxygens_on_Hf": 0.32}}, "Si_O_Si_bridges": 44, "oxygens_on_one_Si": 8, "O_O_bonds": 0}, "structure_from_the_learned_potentials": {"cell_angstrom": [10.5, 10.5, 30.0], "elements": "O Si Si O Si Si O O O O O O O O Si Si O Si O O Si O Si O O O O O O O O O Si Si Si Si O Si O O O O O O O O O Si Si Si O O Si O Si Si Si O O Si O Si O O O O O O O O Si O O O O Hf O Hf Hf O O Hf O O Hf O O O O O O O O O Hf O O O O Hf Hf O Hf Hf Hf O O Hf O Hf O O Hf Hf Hf O Hf O Hf Hf O Hf O O O O O O O O O O O O Hf O O Hf O O Hf Hf O O O O O O O O V O Sn O V O O V O O O Sn O O O V O V V O O", "tags": "001111010100100111101010100001111000001110011111100001000101111000001001212112212111211222221112121212211222212222211212111111122121111222211212111111111111111111111111111", "positions_angstrom": [[3.792, 8.636, 7.775], [7.759, 6.128, 6.042], [9.762, 0.987, 9.469], [5.273, 9.223, 12.592], [10.456, 8.726, 8.987], [2.211, 9.38, 11.032], [2.529, 9.743, 5.846], [4.06, 5.218, 9.964], [0.84, 8.974, 7.649], [9.663, 7.335, 9.097], [9.82, 1.981, 8.177], [0.315, 0.647, 6.157], [0.926, 8.834, 10.248], [5.934, 2.507, 5.751], [5.158, 8.145, 8.516], [6.483, 9.749, 13.528], [9.834, 0.199, 13.322], [3.201, 1.063, 9.252], [1.591, 0.405, 17.068], [5.305, 6.587, 8.134], [3.308, 1.876, 14.868], [7.894, 6.068, 7.653], [4.833, 5.26, 11.401], [7.062, 10.428, 5.706], [6.63, 3.266, 9.422], [6.581, 5.103, 5.594], [7.075, 1.338, 7.904], [5.059, 8.904, 5.468], [7.426, 7.683, 5.633], [5.255, 8.269, 10.12], [3.044, 8.125, 11.542], [4.074, 4.079, 12.189], [7.427, 4.116, 10.536], [0.003, 4.905, 6.181], [1.467, 10.311, 6.93], [2.9, 5.617, 5.975], [6.392, 8.9, 7.773], [5.436, 4.038, 6.059], [1.565, 2.933, 12.377], [4.817, 6.619, 12.25], [6.231, 1.039, 10.516], [0.161, 3.307, 6.027], [8.515, 2.015, 5.855], [6.418, 5.196, 11.128], [1.919, 10.284, 12.326], [8.795, 1.129, 10.796], [3.252, 2.179, 10.493], [7.392, 1.46, 11.579], [6.072, 1.779, 9.076], [7.073, 1.446, 6.285], [10.377, 5.223, 7.78], [4.625, 1.343, 8.483], [3.629, 8.592, 6.139], [8.699, 4.898, 9.873], [6.535, 8.962, 6.134], [9.963, 1.967, 6.557], [4.356, 5.309, 8.398], [0.669, 1.204, 10.24], [9.2, 5.596, 5.46], [3.164, 2.755, 12.029], [3.205, 10.158, 10.016], [4.646, 8.099, 11.631], [9.429, 9.983, 8.975], [1.372, 5.433, 5.507], [4.016, 4.548, 5.388], [2.956, 5.472, 7.6], [5.168, 4.098, 7.674], [2.117, 0.875, 8.004], [7.651, 3.065, 11.778], [3.246, 7.139, 5.567], [9.157, 5.873, 8.632], [7.035, 0.697, 12.946], [4.287, 7.507, 24.612], [0.968, 3.962, 20.868], [0.789, 10.322, 24.567], [5.978, 0.088, 20.397], [6.187, 9.338, 18.74], [0.789, 3.702, 23.077], [4.289, 8.953, 23.09], [4.36, 9.202, 20.848], [6.041, 5.117, 22.596], [0.799, 7.991, 19.392], [7.766, 6.511, 20.695], [6.011, 6.823, 18.918], [4.288, 3.701, 23.08], [9.548, 1.578, 18.881], [7.754, 8.743, 13.212], [6.041, 10.366, 22.606], [0.788, 5.067, 24.552], [7.786, 10.321, 24.567], [7.791, 5.068, 24.552], [2.539, 5.115, 22.596], [7.837, 4.006, 20.905], [0.677, 1.237, 20.779], [2.59, 5.435, 20.473], [7.786, 2.263, 24.608], [2.501, 1.727, 19.138], [7.786, 7.508, 24.611], [3.215, 3.384, 15.593], [6.038, 6.363, 24.182], [4.29, 7.988, 19.197], [4.286, 2.261, 24.61], [0.789, 8.955, 23.093], [7.924, 2.934, 19.115], [0.685, 2.665, 19.321], [2.539, 2.587, 22.795], [9.539, 7.84, 22.801], [7.788, 8.954, 23.091], [9.537, 10.367, 22.611], [6.04, 5.387, 20.458], [6.038, 7.84, 22.8], [2.538, 10.368, 22.608], [9.538, 6.362, 24.182], [9.537, 1.12, 24.192], [2.538, 6.363, 24.182], [0.745, 9.249, 20.998], [9.547, 5.461, 20.518], [0.788, 2.263, 24.607], [9.426, 0.154, 20.442], [6.038, 1.116, 24.189], [2.443, 9.356, 19.089], [7.803, 7.956, 19.19], [2.288, 9.151, 15.245], [4.181, 3.992, 20.945], [0.846, 6.496, 20.816], [7.739, 9.24, 20.88], [9.587, 6.848, 19.018], [9.537, 2.588, 22.797], [4.292, 10.319, 24.564], [2.837, 4.193, 18.594], [4.289, 5.067, 24.553], [4.312, 6.504, 20.736], [5.995, 3.83, 19.113], [0.83, 8.303, 17.256], [2.479, 0.202, 20.549], [9.539, 5.115, 22.595], [6.036, 2.588, 22.796], [7.787, 3.702, 23.078], [2.539, 7.841, 22.8], [4.32, 1.276, 20.88], [4.287, 2.659, 19.388], [2.538, 1.118, 24.19], [9.578, 9.329, 18.978], [0.788, 7.508, 24.611], [3.742, 1.871, 13.312], [6.695, 2.868, 14.861], [9.864, 8.179, 15.022], [4.105, 8.986, 17.234], [2.565, 6.87, 18.968], [7.281, 1.017, 16.822], [9.694, 8.805, 16.609], [1.653, 5.478, 16.437], [5.574, 10.428, 16.859], [9.556, 2.264, 15.351], [7.768, 2.428, 15.945], [8.193, 8.248, 17.093], [6.159, 9.706, 15.083], [9.47, 8.952, 13.441], [10.191, 8.06, 12.379], [5.345, 1.155, 18.578], [9.786, 10.478, 16.281], [0.616, 1.213, 12.226], [1.62, 1.513, 14.773], [7.858, 3.596, 17.178], [0.91, 2.889, 17.118], [2.331, 9.369, 16.804], [4.101, 0.954, 15.877], [0.411, 1.444, 16.016], [2.238, 4.089, 16.876], [7.606, 1.289, 20.399], [9.633, 4.082, 19.079]]}, "structure_after_r2SCAN": {"cell_angstrom": [10.5, 10.5, 30.0], "elements": "O Si Si O Si Si O O O O O O O O Si Si O Si O O Si O Si O O O O O O O O O Si Si Si Si O Si O O O O O O O O O Si Si Si O O Si O Si Si Si O O Si O Si O O O O O O O O Si O O O O Hf O Hf Hf O O Hf O O Hf O O O O O O O O O Hf O O O O Hf Hf O Hf Hf Hf O O Hf O Hf O O Hf Hf Hf O Hf O Hf Hf O Hf O O O O O O O O O O O O Hf O O Hf O O Hf Hf O O O O O O O O V O Sn O V O O V O O O Sn O O O V O V V O O", "tags": "001111010100100111101010100001111000001110011111100001000101111000001001212112212111211222221112121212211222212222211212111111122121111222211212111111111111111111111111111", "positions_angstrom": [[3.792, 8.636, 7.775], [7.759, 6.128, 6.042], [9.745, 0.986, 9.459], [5.24, 9.261, 12.57], [10.457, 8.724, 8.982], [2.213, 9.391, 11.022], [2.529, 9.743, 5.846], [4.054, 5.234, 9.964], [0.84, 8.974, 7.649], [9.661, 7.336, 9.1], [9.82, 1.981, 8.177], [0.315, 0.647, 6.157], [0.938, 8.842, 10.234], [5.934, 2.507, 5.751], [5.158, 8.145, 8.516], [6.475, 9.777, 13.468], [9.814, 0.206, 13.215], [3.202, 1.071, 9.234], [1.56, 0.538, 16.929], [5.305, 6.587, 8.134], [3.303, 1.932, 14.757], [7.894, 6.068, 7.653], [4.844, 5.286, 11.387], [7.062, 10.428, 5.706], [6.633, 3.277, 9.413], [6.581, 5.103, 5.594], [7.075, 1.338, 7.904], [5.059, 8.904, 5.468], [7.426, 7.683, 5.633], [5.257, 8.278, 10.117], [3.038, 8.13, 11.535], [4.101, 4.093, 12.172], [7.432, 4.132, 10.521], [0.003, 4.905, 6.181], [1.467, 10.311, 6.93], [2.9, 5.617, 5.975], [6.392, 8.9, 7.773], [5.436, 4.038, 6.059], [1.577, 2.973, 12.325], [4.827, 6.64, 12.246], [6.195, 1.07, 10.516], [0.161, 3.307, 6.027], [8.515, 2.015, 5.855], [6.423, 5.222, 11.093], [1.91, 10.289, 12.318], [8.75, 1.147, 10.747], [3.232, 2.222, 10.436], [7.376, 1.49, 11.55], [6.068, 1.791, 9.064], [7.073, 1.446, 6.285], [10.377, 5.223, 7.78], [4.625, 1.343, 8.483], [3.629, 8.592, 6.139], [8.715, 4.897, 9.875], [6.535, 8.962, 6.134], [9.963, 1.967, 6.557], [4.356, 5.309, 8.398], [0.646, 1.201, 10.238], [9.2, 5.596, 5.46], [3.169, 2.794, 11.963], [3.215, 10.184, 10.029], [4.639, 8.113, 11.618], [9.427, 9.976, 8.977], [1.372, 5.433, 5.507], [4.016, 4.548, 5.388], [2.956, 5.472, 7.6], [5.168, 4.098, 7.674], [2.117, 0.875, 8.004], [7.646, 3.088, 11.767], [3.246, 7.139, 5.567], [9.157, 5.873, 8.632], [7.03, 0.726, 12.922], [4.322, 7.717, 24.437], [1.006, 4.155, 20.687], [0.824, 10.532, 24.392], [6.005, 0.284, 20.239], [6.206, 9.507, 18.578], [0.824, 3.912, 22.902], [4.324, 9.163, 22.915], [4.401, 9.399, 20.682], [6.076, 5.327, 22.421], [0.838, 8.171, 19.242], [7.8, 6.693, 20.532], [6.044, 6.988, 18.761], [4.323, 3.911, 22.904], [9.585, 1.75, 18.688], [7.724, 8.752, 13.144], [6.076, 10.576, 22.431], [0.823, 5.277, 24.377], [7.821, 10.531, 24.392], [7.826, 5.278, 24.377], [2.574, 5.325, 22.421], [7.87, 4.197, 20.722], [0.703, 1.431, 20.599], [2.617, 5.622, 20.307], [7.821, 2.473, 24.433], [2.533, 1.904, 18.97], [7.821, 7.718, 24.436], [3.255, 3.453, 15.44], [6.072, 6.573, 24.007], [4.32, 8.15, 19.053], [4.321, 2.471, 24.435], [0.824, 9.165, 22.918], [7.958, 3.114, 18.918], [0.716, 2.844, 19.146], [2.574, 2.797, 22.62], [9.574, 8.05, 22.626], [7.823, 9.164, 22.916], [9.572, 10.577, 22.436], [6.074, 5.561, 20.285], [6.072, 8.05, 22.624], [2.573, 10.578, 22.433], [9.572, 6.572, 24.007], [9.572, 1.33, 24.016], [2.573, 6.573, 24.007], [0.781, 9.453, 20.822], [9.582, 5.637, 20.342], [0.823, 2.473, 24.432], [9.458, 0.342, 20.256], [6.073, 1.326, 24.014], [2.495, 9.534, 18.933], [7.833, 8.126, 19.038], [2.307, 9.285, 15.086], [4.21, 4.188, 20.758], [0.88, 6.687, 20.659], [7.768, 9.436, 20.709], [9.628, 7.024, 18.855], [9.572, 2.798, 22.622], [4.327, 10.529, 24.389], [2.852, 4.366, 18.388], [4.324, 5.277, 24.378], [4.341, 6.694, 20.578], [6.03, 3.999, 18.938], [0.875, 8.462, 17.119], [2.512, 0.395, 20.377], [9.574, 5.325, 22.42], [6.071, 2.798, 22.621], [7.822, 3.912, 22.903], [2.574, 8.051, 22.625], [4.361, 1.486, 20.72], [4.312, 2.84, 19.211], [2.573, 1.328, 24.015], [9.613, 9.501, 18.807], [0.823, 7.718, 24.436], [3.753, 1.868, 13.215], [6.707, 3.041, 14.67], [9.908, 8.304, 14.914], [4.119, 9.08, 17.077], [2.595, 7.036, 18.8], [7.257, 1.186, 16.625], [9.717, 8.937, 16.49], [1.727, 5.613, 16.179], [5.592, 10.541, 16.742], [9.566, 2.348, 15.167], [7.776, 2.579, 15.746], [8.208, 8.383, 16.955], [6.167, 9.742, 15.026], [9.443, 8.969, 13.311], [10.124, 8.035, 12.256], [5.349, 1.31, 18.413], [9.761, 10.616, 16.188], [0.644, 1.243, 12.202], [1.61, 1.6, 14.654], [7.902, 3.749, 16.977], [0.925, 3.047, 16.931], [2.372, 9.508, 16.638], [4.05, 0.992, 15.789], [0.411, 1.568, 15.91], [2.278, 4.235, 16.678], [7.633, 1.477, 20.196], [9.665, 4.256, 18.901]]}, "run_times": ["melt and quench of 2 cells with the learned potential PET-MAD, 64 runs (171 atoms): 2,137 to 6,844 s each on 4 vCPUs (AMD EPYC, Intel Xeon).", "r²SCAN relaxation, 128 runs (171 atoms): 112 to 1,856 s each on 16 vCPUs (AMD EPYC, Intel Xeon).", "HSE06 single point, 4 runs (171 atoms): 634 to 1,281 s each on 16 vCPUs (AMD EPYC, Intel Xeon)."]}